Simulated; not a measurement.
{"formula": "Zn4B6O13", "space_group": "I-43m", "property": "vacancy", "of": {"defect": "O vacancy", "site": ["O", "2a", 0, 0, 0], "charge": 0}, "method": {"name": "r²SCAN supercell, relaxed in a fixed cell", "program": "dft", "known_error": "In 25 pure metals the vacancy's energy was 0.3 eV from the measured one on average and up to 1.1 eV off, and O's in twelve oxides 0.8 eV and up to 1.9; no alloy or metallic compound was checked, and of magnetic compounds only two oxides, whose O vacancies were 0.3 and 0.9 eV too high."}, "notes": ["It is in a supercell of 92 atoms that repeats every 10.6 Å.", "In the compound the chemical potential of O is at most its element's, and wherever it is lower, the vacancy costs less by as much.", "Only the neutral defect was calculated, though in a crystal with a gap a charged one may cost less.", "An element's sites are numbered in the order in which the structure lists them.", "The remaining notes are on the crystal's structure and ground state.", "The gap in r²SCAN is typically 20 to 30% too narrow, by our tests."], "values": {"formation_energy_with_its_atom_put_in_its_element_eV": 4.61, "the_same_with_no_atom_moved_eV": 4.79, "element_as": "O₂ molecules", "change_of_net_moment_muB": 0.0}, "structure": {"cell": {"a": 7.462}, "sites": [["Zn", "8c", 0.1527, 0.1527, 0.1527], ["B", "12d", 0.25, 0.5, 0], ["O", "2a", 0, 0, 0], ["O", "24g", 0.14, 0.14, 0.4151]], "relaxed_in": "r²SCAN", "starting_structure": "a measured one from the Crystallography Open Database"}, "ground_state": {"method": "r²SCAN", "program": "dft", "energy_above_hull_meV_per_atom": 0, "magnetic_order": "none"}, "notes_on_the_results": {"notes": ["Of the sites that DFT relaxed, the cheapest is O1.", "Relaxing moves the nearest atoms: 4 Zn by 0.10 Å inwards.", "The crystal's gap in r²SCAN is 4.10 eV, and the vacancy leaves no level deep in it, and no free electrons or holes. Its filled levels lie up to about 0.2 eV above the valence band, so any electrons that it frees lie there or lower.", "A learned potential (PET-OMat) gave DFT its first guess, and found no other low minimum by pushing the atoms around this vacancy. A further site was relaxed only with that potential, which puts O2 higher, though it can misrank them."]}, "run_times": {"this_property": ["The learned potential PET-OMat, relaxations of a supercell with a vacancy (91 atoms, 2 defect positions): 86 s on 16 vCPUs (Intel Xeon).", "r²SCAN relaxation in a fixed cell, 2 runs (2×2×2 k-mesh): 14 s (91 atoms, 5 steps) and 15 s (92 atoms, 4 steps) on 16 vCPUs (AMD EPYC).", "r²SCAN single point, 3 runs (91 atoms): from 14 s (2×2×2 k-mesh, spin-polarised) to 21 s (3×3×3 k-mesh) on 16 vCPUs (AMD EPYC), summing to 52 s.", "r²SCAN single point, 3 runs: from 9 s (23 atoms, 32 k-points) to 22 s (91 atoms, 2×2×2 k-mesh) on 4 vCPUs (AMD EPYC), summing to 41 s.", "Together these used 47 vCPU-minutes.", "Its runs, timed or not, include those on the perfect crystal, but not any shared ones behind its element's energy."]}}